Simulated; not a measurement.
{"formula": "SbBrO2F6", "space_group": "P2/c", "property": "orbital make-up of the electronic states", "method": {"name": "r²SCAN+rVV10, with Löwdin's projections of the states", "program": "our DFT code", "known_error": "In our tests on 61 crystals, our DFT code and VASP agreed within 0.05 eV on a centre and 1 point on a share nine times in ten, but another choice of orbitals often changes a share by 10 to 60% of itself, and typically moves a centre by 0.1 eV, or by 0.3 for an early metal's d and 0.7 for a metal's p."}, "notes": ["Our DFT code projects the states on free atoms' orbitals, made orthogonal by Löwdin's method, and our own script averages over energy, so counts and shares are approximate.", "A shell's centre is the mean energy of the middle 80% of its filled states, over all its element's atoms, and its marks are the means around their 10% and 90% points. Its count includes its share of the bonds, so a formally empty shell has one too.", "What a shell has below the lowest energy that is counted, as in the 2s bands of N, O and F, is left out, so its count can be short.", "Energies are from the valence-band top, and states are counted down to −12 eV, or −17 for Sb 5s. A shell may have gaps between its marks, so its centre is a mean and needn't be a level. Weight in a distant band can pull a mark far out, and the centre too.", "The shares of the highest filled and the lowest empty state are means over any states that are degenerate with them. Those within 0.3 eV can differ, since a flatter band nearby can outweigh that state.", "The rest of the states lies in shells that aren't named, such as most elements' outer s, or in no orbital, as between the atoms.", "These states are calculated without spin–orbit coupling, which would split Br 4p and Sb 5p.", "The remaining notes are on the crystal's structure and ground state.", "In a crystal of molecules, the gap in r²SCAN+rVV10 was typically 35 to 45% narrower than by G₀W₀ in our tests."], "structure": {"cell": {"a": 7.094, "b": 5.742, "c": 9.725, "beta": 132.84}, "sites": [["Sb", "2e", 0, 0.0198, 0.25], ["Br", "2f", 0.5, 0.6391, 0.25], ["O", "4g", 0.3569, 0.4833, 0.0673], ["F", "4g", 0.1451, 0.2426, 0.2044], ["F", "4g", 0.1395, 0.2265, 0.7083], ["F", "4g", 0.301, 0.0129, 0.5086]], "relaxed_in": "r²SCAN+rVV10", "starting_structure": "a measured one from the Crystallography Open Database"}, "values": {"filled_shells": {"Sb 5s": {"electrons_per_atom": 0.6, "centre_eV": -7.12, "lower_mark_eV": -7.3, "upper_mark_eV": -6.1}, "Sb 5p": {"electrons_per_atom": 0.8, "centre_eV": -3.75, "lower_mark_eV": -4.6, "upper_mark_eV": -2.5}, "Br 4p": {"electrons_per_atom": 2.7, "centre_eV": -4.91, "lower_mark_eV": -7.8, "upper_mark_eV": -2.8}, "O 2p": {"electrons_per_atom": 4.4, "centre_eV": -1.75, "lower_mark_eV": -5.0, "upper_mark_eV": -0.1}, "F 2p": {"electrons_per_atom": 5.6, "centre_eV": -1.75, "lower_mark_eV": -4.3, "upper_mark_eV": -0.6}}, "shares_within_0.3_eV_of_the_valence_band_top_percent": {"O 2p": 75, "F 2p": 18, "Br 4p": 2, "the rest": 5}, "shares_within_0.3_eV_of_the_conduction_band_bottom_percent": {"O 2p": 52, "Br 4p": 38, "F 2p": 6, "Sb 5s": 1, "the rest": 2}, "shares_of_the_highest_filled_state_percent": {"O 2p": 56, "F 2p": 32, "Br 4p": 3, "the rest": 8}, "shares_of_the_lowest_empty_state_percent": {"O 2p": 53, "Br 4p": 39, "F 2p": 4, "Sb 5s": 1, "Sb 5p": 1, "the rest": 3}}, "ground_state": {"method": "r²SCAN+rVV10", "program": "our DFT code", "energy_above_hull_meV_per_atom": 53, "magnetic_order": "none"}, "notes_on_the_results": {"notes": ["The remaining notes are on the crystal's structure and ground state.", "Its volume ends 5% smaller than in the measured structure from which it began. The calculation leaves out thermal and zero-point expansion."]}, "run_times": {"this_property": ["Our DFT code, r²SCAN+rVV10 single point with density of states (20 atoms, 80 k-points, 640-point k-mesh for the density of states): 30 s on 16 vCPUs (AMD EPYC)."]}}